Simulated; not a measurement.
{"formula": "Ti2Ir2BiSb", "space_group": "Pm", "property": "effective masses", "method": {"name": "r²SCAN without spin–orbit coupling or phonons, as the bare bands' conductivity masses, averaged over each edge's carriers at 300 K", "program": "The DFT code and BoltzTraP2 26.3.1", "known_error": "Without spin–orbit coupling, masses in compounds of Tl, Pb, Bi, Po or At can be far off, and in our tests on two lead chalcogenides were about four times the measured ones or more."}, "notes": ["A carrier's mass is the harmonic mean over directions.", "The distance to the next band is the least at one k-point, among the states within 0.1 eV of the edge.", "Spin–orbit coupling on its heavy atoms can change the masses markedly.", "Coordinates of k are in the reciprocal axes of the conventional cell.", "The remaining notes are on the crystal's structure and ground state.", "With spin–orbit coupling a gap in r²SCAN is usually too narrow, so it needn't be nearer the real one than the gap without."], "caution": "The crystal's structure or ground state is in some doubt; see the notes after the results.", "values": {"electron_mass_mₑ": 0.82, "electron_masses_by_direction_mₑ": {"along [101]": 0.77, "along [10−1]": 0.83, "along b": 0.85}, "electron_density_of_states_mass_mₑ": 1.3, "effective_density_of_conduction_states_at_300_K_per_cm3": 3.9e+19, "conduction_bottom_at": "zone-boundary point k = (0, 0.5, 0)", "distance_to_the_next_conduction_band_eV": 0.01, "hole_mass_mₑ": 0.93, "hole_masses_by_direction_mₑ": {"along b": 0.76, "at 10° from the normal to the bc plane": 0.92, "at 10° from c": 1.2}, "hole_density_of_states_mass_mₑ": 2.4, "effective_density_of_valence_states_at_300_K_per_cm3": 9.1e+19, "valence_top_at": "Γ", "distance_to_the_next_valence_band_eV": 0.0}, "structure": {"cell": {"a": 10.741, "b": 4.38, "c": 10.758, "beta": 109.5}, "sites": [["Ti", "1a", 0, 0, 0], ["Ti", "1a", 0.246, 0, 0.7508], ["Ti", "1a", 0.497, 0, 0.503], ["Ti", "1a", 0.7477, 0, 0.2569], ["Ti", "1b", 0.1228, 0.5, 0.3825], ["Ti", "1b", 0.3727, 0.5, 0.1272], ["Ti", "1b", 0.6209, 0.5, 0.8759], ["Ti", "1b", 0.8743, 0.5, 0.6267], ["Ir", "1a", 0.0021, 0, 0.7515], ["Ir", "1a", 0.2452, 0, 0.507], ["Ir", "1a", 0.5034, 0, 0.2582], ["Ir", "1a", 0.7473, 0, 0.0021], ["Ir", "1b", 0.1246, 0.5, 0.1211], ["Ir", "1b", 0.368, 0.5, 0.8726], ["Ir", "1b", 0.6163, 0.5, 0.6226], ["Ir", "1b", 0.8735, 0.5, 0.3851], ["Bi", "1a", 0.2482, 0, 0.2545], ["Bi", "1a", 0.4966, 0, 0.003], ["Bi", "1a", 0.7481, 0, 0.7512], ["Bi", "1b", 0.8746, 0.5, 0.1305], ["Sb", "1a", 0.9972, 0, 0.5034], ["Sb", "1b", 0.1225, 0.5, 0.8752], ["Sb", "1b", 0.3713, 0.5, 0.6272], ["Sb", "1b", 0.6229, 0.5, 0.3789]], "relaxed_in": "r²SCAN", "starting_structure": "a calculated one from the Open Quantum Materials Database"}, "ground_state": {"method": "r²SCAN", "program": "dft", "energy_above_hull_meV_per_atom": 40, "magnetic_order": "none"}, "notes_on_the_results": {"notes": ["The remaining notes are on the crystal's structure and ground state.", "The ground state's band edges weren't searched for again with spin–orbit coupling, so its gap with that may be too wide.", "Without spin–orbit coupling, a narrow gap in r²SCAN of a compound of Sb, Te, Hg or Tl can be too wide as well as too narrow."]}, "run_times": {"this_property": ["r²SCAN single point with band energies, 6 runs (24 atoms, 24 k-points): from 44 s (bands at 39 k-points) to 5.5 min (bands at 320 k-points) on 16 vCPUs (Intel Xeon), summing to 22 min.", "BoltzTraP2, band interpolation and Boltzmann transport (24 atoms, 18 bands, 798 irreducible k-points): 24 s on 4 vCPUs (Intel Xeon).", "Together these used 5.9 vCPU-hours."]}}